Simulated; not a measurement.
{"formula": "AgAlS2", "space_group": "I-42d", "property": "relaxed structure and ground state", "method": {"name": "PBE", "program": "VASP 6.6.1", "in_general": "The crystal is relaxed with density functional theory in VASP, a plane-wave PAW code, using PBE, a GGA functional, with spin. DFT starts from a learned potential's guess (PET-MAD or PET-OMat) where that lies near the starting structure, and from the starting structure too where the guess goes far. A few collinear magnetic orders are tried wherever a moment survives, and the relaxation keeps the starting symmetry unless such an order lowers it. All this is at 0 K, for perfectly ordered crystals, without zero-point energy, spin–orbit coupling, a Hubbard U or long-range dispersion forces. VASP gives the energies, forces and stresses, and our own optimiser moves the atoms and the cell, with the stress corrected for the finite cutoff."}, "structure": {"cell": {"a": 5.746, "c": 10.501}, "sites": [["Ag", "4a", 0, 0, 0], ["Al", "4b", 0, 0, 0.5], ["S", "8d", 0.294, 0.25, 0.125]], "relaxed_in": "PBE", "starting_structure": "a measured one from the Crystallography Open Database", "before_relaxation": {"space_group": "I-42d", "cell": {"a": 5.695, "c": 10.26}, "sites": [["Ag", "4a", 0, 0, 0], ["Al", "4b", 0, 0, 0.5], ["S", "8d", 0.3, 0.25, 0.125]]}}, "values": {"volume_Å3_per_atom": 21.67, "density_g_per_cm3": 3.81, "formation_energy_eV_per_atom": -0.764, "band_gap_eV": 1.87, "least_direct_gap_eV": 1.87, "magnetic_order": "none"}, "measured": ["Measured at an unlisted temperature: a = 5.695 Å and c = 10.260 Å (Hahn et al., Zeitschrift für anorganische und allgemeine Chemie, 1953; COD 1509153). The relaxed volume is 4.2% larger. In the measured cell, the relaxed fractional coordinates put every atom within 0.04 Å of its measured place."], "notes_on_the_results": {"notes": ["Relaxed AgAlS₂: space group I-42d, 8 atoms in the primitive cell, 21.67 Å³ per atom, 3.81 g/cm³", "Neighbours: Ag has 4 S at 2.58 Å [AgS₄ tetrahedron, angles 105 to 119°]. Al has 4 S at 2.28 Å [AlS₄ tetrahedron]. S has 2 Al at 2.28 Å (117° apart) and 2 Ag at 2.58 Å. The shortest Ag–Ag distance is 3.89 Å, Ag–Al 3.89 Å and Al–Al 3.89 Å.", "Formation energy: −0.764 eV per atom, from fcc Ag (space group Fm-3m), fcc Al (space group Fm-3m) and orthorhombic S₈ (space group Fddd).", "Magnetism: no moments survive from a start with parallel spins.", "Band gap (PBE): 1.87 eV, direct, at Γ."]}, "run_times": {"this_calculation": ["VASP, PBE single point, 2 runs (8 atoms): 28 s (32 k-points, spin-polarised, light settings) and 28 s (147 k-points) on 16 vCPUs.", "The learned potential PET-OMat, finite-difference Hessian to precondition DFT's relaxation (8 atoms): 6 s on 4 vCPUs (Intel Xeon).", "VASP, PBE relaxation (8 atoms, 32 k-points, 2 steps): 32 s on 16 vCPUs (AMD EPYC).", "VASP, PBE single point with band energies (8 atoms, 75 k-points, bands at 51 k-points): 45 s on 16 vCPUs (Intel Xeon).", "Together these used 36 vCPU-minutes."]}}